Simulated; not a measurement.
{"formula": "OsP4", "space_group": "P-1", "property": "Bader charges", "method": {"name": "r²SCAN, with Bader's analysis of the density", "program": "our DFT code", "known_error": "In our tests on over 100 crystals, our DFT code's and VASP's mean charges of an element differed by 0.01 e in the median, and by about 0.3 e at most, in perchlorates, where our DFT code's match a calculation with all the electrons."}, "notes": ["A Bader charge is not an oxidation state: in a salt it's usually smaller, and in an alloy it also counts how the atoms share the space.", "Our own script averages the atoms' charges, and gives any maximum of the density on a bond between two like atoms of a non-metal or metalloid to those atoms.", "The values leave out spin–orbit coupling.", "The remaining notes are on the crystal's structure and ground state.", "The gap in r²SCAN is typically 20 to 30% too narrow, by our tests."], "values": {"mean_charges_e": {"Os": 0.15, "P": -0.04}, "mean_basin_volumes_Å3": {"Os": 16.9, "P": 15.4}}, "structure": {"cell": {"a": 4.735, "b": 7.177, "c": 7.567, "alpha": 111.22, "beta": 90.36, "gamma": 100.45}, "sites": [["Os", "1a", 0, 0, 0], ["Os", "2i", 0.0594, 0.6281, 0.3284], ["P", "2i", 0.1788, 0.1615, 0.7849], ["P", "2i", 0.2057, 0.7037, 0.8767], ["P", "2i", 0.2724, 0.4271, 0.4509], ["P", "2i", 0.3412, 0.9138, 0.5611], ["P", "2i", 0.3915, 0.1701, 0.2311], ["P", "2i", 0.4008, 0.6334, 0.1007]], "relaxed_in": "r²SCAN", "starting_structure": "a calculated one from the Materials Project"}, "ground_state": {"method": "r²SCAN", "program": "our DFT code", "energy_above_hull_meV_per_atom": 0, "magnetic_order": "none"}, "run_times": {"this_property": ["Our DFT code, r²SCAN single point with Bader charges (15 atoms, 180 k-points): 13 s on 16 vCPUs (AMD EPYC)."]}}